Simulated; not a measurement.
{"formula": "Rb2MgNp2Se6", "space_group": "C2/m", "property": "orbital make-up of the electronic states", "method": {"name": "r²SCAN+rVV10, with Löwdin's projections of the states", "program": "our DFT code", "known_error": "In our tests on 61 crystals, our DFT code and VASP agreed within 0.05 eV on a centre and 1 point on a share nine times in ten, but another choice of orbitals often changes a share by 10 to 60% of itself, and typically moves a centre by 0.1 eV, or by 0.3 for an early metal's d and 0.7 for a metal's p."}, "notes": ["Our DFT code projects the states on free atoms' orbitals, made orthogonal by Löwdin's method, and our own script averages over energy, so counts and shares are approximate.", "A shell's centre is the mean energy of the middle 80% of its filled states, over all its element's atoms, and its marks are the means around their 10% and 90% points. Its count includes its share of the bonds, so a formally empty shell has one too.", "Energies are from the valence-band top, and states are counted down to −12 eV, or −17 for Rb 4p, Np 6d and Se 4p. A shell may have gaps between its marks, so its centre is a mean and needn't be a level. Weight in a distant band can pull a mark far out, and the centre too.", "In reality the 5f states of Np are much changed by spin–orbit coupling and by correlation, which are left out, so their figures are only a rough guide.", "The shares of the highest filled and the lowest empty state are means over any states that are degenerate with them. Those within 0.3 eV can differ, since a flatter band nearby can outweigh that state.", "The rest of the states lies in shells that aren't named, such as most elements' outer s, or in no orbital, as between the atoms. Most metals' empty p shells aren't projected on, so their neighbours' counts and shares take in part of that weight.", "The d shell of Np is wide enough to take in part of the neighbours' states, so its weight in the filled states can be too high.", "These states are calculated without spin–orbit coupling, which would split Rb 4p and Se 4p.", "The remaining notes are on the crystal's structure and ground state.", "A partly filled 5f shell has several states in r²SCAN, and a calculation can end in one that is up to 0.1 eV per atom above the lowest, with another gap and another ranking of the magnetic orders.", "The ground state's moments on neptunium are the spins alone, without the orbital moments that spin–orbit coupling brings. The real moments on neptunium, and their order, may be quite different, or they may vanish.", "r²SCAN puts the filled 5f levels of neptunium too high and the empty ones too low, so the real gap may be much wider than r²SCAN's.", "With spin–orbit coupling a gap in r²SCAN+rVV10 is usually too narrow, so it needn't be nearer the real one than the gap without.", "r²SCAN+rVV10 can choose the wrong magnetic order, or give one to a crystal that really has none."], "caution": "The crystal's structure or ground state is in some doubt; see the notes after the results.", "values": {"filled_shells": {"Rb 4p": {"electrons_per_atom": 6.0, "centre_eV": -10.48, "lower_mark_eV": -10.9, "upper_mark_eV": -10.3}, "Np 6d": {"electrons_per_atom": 2.3, "centre_eV": null, "lower_mark_eV": null, "upper_mark_eV": -1.1}, "Np 5f": {"electrons_per_atom": 3.9, "centre_eV": -0.58, "lower_mark_eV": -1.5, "upper_mark_eV": -0.1}, "Se 4p": {"electrons_per_atom": 4.7, "centre_eV": -1.54, "lower_mark_eV": -2.8, "upper_mark_eV": -0.5}}, "shares_within_0.3_eV_of_the_valence_band_top_percent": {"Np 5f": 62, "Se 4p": 35, "Np 6d": 1, "the rest": 2}, "shares_within_0.3_eV_of_the_conduction_band_bottom_percent": {"Np 5f": 83, "Se 4p": 12, "Np 6d": 3, "the rest": 3}, "shares_of_the_highest_filled_state_percent": {"Np 5f": 57, "Se 4p": 41, "Np 6d": 1, "the rest": 2}, "shares_of_the_lowest_empty_state_percent": {"Np 5f": 82, "Se 4p": 10, "Np 6d": 5, "the rest": 3}}, "structure": {"cell": {"a": 7.114, "b": 12.292, "c": 8.382, "beta": 106.24}, "sites": [["Rb", "4g", 0, 0.1656, 0], ["Mg", "2c", 0, 0, 0.5], ["Np", "4h", 0, 0.3334, 0.5], ["Se", "4i", 0.267, 0, 0.3099], ["Se", "8j", 0.2293, 0.1656, 0.6913]], "relaxed_in": "r²SCAN+rVV10", "starting_structure": "a calculated one from the Alexandria database"}, "ground_state": {"method": "r²SCAN+rVV10", "program": "our DFT code", "energy_above_hull_meV_per_atom": 18, "magnetic_order": "antiferromagnetic"}, "notes_on_the_results": {"notes": ["Part of Np 6d lies far down, among the s bands, which pull its lower mark down to −11.7 eV, and can pull its centre too, which comes out at −3.39 eV, so neither is given as a value.", "The highest energy at which Rb 4p holds most of the states is −10.18 eV, and the next band begins 6.60 eV above that.", "The remaining notes are on the crystal's structure and ground state.", "The ground state's band edges weren't searched for again with spin–orbit coupling, so its gap with that may be too wide."]}, "run_times": {"this_property": ["Our DFT code, r²SCAN+rVV10 single point with density of states (22 atoms, 48 k-points, 324-point k-mesh for the density of states, spin-polarised): 9.5 min on 16 vCPUs (Intel Xeon)."]}}